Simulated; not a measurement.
{"formula": "MgTi3Zn4", "space_group": "Pmmm", "property": "relaxed structure and formation energy", "method": {"name": "r²SCAN", "program": "dft", "known_error": "On alloys and other crystals with few anions or none in our tests, it missed measured formation enthalpies by 0.05 eV per atom and volumes by 1.5% on average. Its competing phases and elements may have used any of our builds. Put on one zero, their energies agreed within 0.13 meV per atom in nine of ten, but about one magnetic run in fifty ended in another state."}, "notes": ["A learned potential took the relaxation's first steps, and DFT finished it. No distortion of lower symmetry was looked for, except any that an order of spins or orbitals brings, so the crystal may be unstable against one.", "The hull is built from a list of measured and predicted phases of these elements, in the same method. Most of those were relaxed by a learned potential and then loosely by DFT, which in a few left the potential's cell as it was.", "In our tests the cohesive energies of 22 transition metals missed by 0.4 eV per atom on average, and a compound carries its elements' errors in proportion.", "The states at the Fermi level are averaged over about 0.1 eV.", "A label such as Ti1 counts that element's sites, in the structure's order.", "The formation energy is relative to hcp Mg, ω-Ti (lower in r²SCAN than its usual form) and hcp Zn.", "Our list of phases has no other structure of this formula, so none was compared.", "r²SCAN can give a metal moments that are too large, or that the real one lacks, and can choose the wrong order."], "values": {"formation_energy_eV_per_atom": -0.187, "energy_above_hull_meV_per_atom": 53, "cohesive_energy_eV_per_atom": 2.89, "band_gap_eV": 0.0, "states_at_fermi_level_per_eV_per_atom": 0.37, "unenhanced_sommerfeld_coefficient_mJ_per_K2_per_mol_of_atoms": 0.88, "density_g_per_cm3": 5.7, "volume_Å3_per_atom": 15.65, "magnetic_order": "antiferromagnetic", "kind_of_order_is_decided_in_this_method": true, "net_moment_μB_per_formula_unit": 0.0, "dimensions_of_bonding": 3, "is_polar": false, "nearest_neighbours_Å": {"Ti–Zn": 2.71, "Mg–Zn": 2.73}, "neighbours": {"Mg": "8 Zn (4 at 2.73 and 4 at 2.76 Å) and 4 Ti at 3.12 Å", "Ti1": "8 Zn (4 at 2.71 and 4 at 2.73 Å) and 6 Ti (4 at 3.08 and 2 at 3.27 Å)", "Ti2": "8 Zn (2 at 2.71, 4 at 2.73 and 2 at 2.76 Å), 4 Ti (2 at 3.08 and 2 at 3.27 Å) and 2 Mg at 3.12 Å", "Zn1": "4 Mg at 2.73 Å, 4 Ti at 2.76 Å and 4 Zn at 3.12 Å", "Zn2": "8 Ti (4 at 2.71 and 4 at 2.73 Å) and 4 Zn at 3.07 Å", "Zn3": "6 Ti (2 at 2.71 and 4 at 2.73 Å), 2 Mg at 2.76 Å and 4 Zn (2 at 3.07 and 2 at 3.12 Å)"}, "shortest_distances_of_other_pairs_Å": {"Mg–Mg": 3.27}, "lowest_mixture_of_other_formulas": [{"formula": "TiZn", "space_group": "P4/mmm", "share_of_atoms": 0.5, "formation_energy_eV_per_atom": -0.263, "structure_is_by_analogy": true}, {"formula": "TiZn2", "space_group": "P6_3/mmc", "share_of_atoms": 0.375, "formation_energy_eV_per_atom": -0.29, "structure_is_from": "the Materials Project"}, {"formula": "Mg", "share_of_atoms": 0.125}], "energy_above_that_mixture_meV_per_atom": 53}, "structure": {"cell": {"a": 3.266, "b": 4.37, "c": 8.774}, "sites": [["Mg", "1a", 0, 0, 0], ["Ti", "1c", 0, 0, 0.5], ["Ti", "2r", 0, 0.5, 0.2533], ["Zn", "1f", 0.5, 0.5, 0], ["Zn", "1h", 0.5, 0.5, 0.5], ["Zn", "2s", 0.5, 0, 0.2537]], "relaxed_in": "r²SCAN", "before_relaxation": {"source": "a calculated one from the Alexandria database", "space_group": "Pmmm", "cell": {"a": 3.319, "b": 4.372, "c": 8.788}, "sites": [["Mg", "1a", 0, 0, 0], ["Ti", "1c", 0, 0, 0.5], ["Ti", "2r", 0, 0.5, 0.2533], ["Zn", "1f", 0.5, 0.5, 0], ["Zn", "1h", 0.5, 0.5, 0.5], ["Zn", "2s", 0.5, 0, 0.2536]]}}, "run_times": {"relaxation_and_ground_state": ["The learned potential PET-MAD, first guess at the structure, which DFT may not use (8 atoms): 14 s on 4 vCPUs (AMD EPYC).", "r²SCAN single point, 9 runs (8 atoms): from 10 s (72 k-points, spin-polarised) to 25 s (252 k-points, spin-polarised, light settings) on 4 vCPUs (AMD EPYC), summing to 2.6 min.", "r²SCAN single point, 15 runs (spin-polarised): from 9 s (16 atoms, 120 k-points, light settings) to 29 s (16 atoms, 352 k-points) on 16 vCPUs (AMD EPYC), summing to 3.5 min.", "r²SCAN relaxation, 2 runs (spin-polarised, 5 steps): 16 s (8 atoms, 288 k-points) and 42 s (16 atoms, 352 k-points) on 16 vCPUs (AMD EPYC).", "r²SCAN single point with band energies (16 atoms, 352 k-points, bands at 185 k-points, spin-polarised): 36 s on 16 vCPUs (AMD EPYC).", "Together these used 93 vCPU-minutes."]}}